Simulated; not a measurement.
{"formula": "Ba2Mn(AsO4)2", "space_group": "P2_1/c", "property": "band gap", "method": {"name": "HSE06, without phonons or spin–orbit coupling", "program": "dft", "known_error": "We have no test on such salts of divalent manganese, and in our tests on ten ionic halides without moments, to which it gave 4 to 6 eV, HSE06 was 1.1 to 2.6 eV narrower than the measured band gap."}, "notes": ["Whether the gap is direct is judged in the zone of the magnetic cell, which is twice as large as the crystal's primitive cell and folds its bands.", "Excitations within a partly filled d shell can absorb light far below this gap.", "The remaining notes are on the crystal's structure and ground state.", "r²SCAN+U can choose the wrong magnetic order, or give one to a crystal that really has none."], "values": {"band_gap_eV": 4.07, "gap_type": "direct", "least_direct_gap_eV": 4.07, "sizes_of_the_largest_moments_within_atomic_spheres_μB": {"Mn": 4.22}}, "structure": {"cell": {"a": 5.5, "b": 9.219, "c": 17.485, "beta": 107.91}, "sites": [["Ba", "4e", 0.0285, 0.1637, 0.2683], ["Ba", "4e", 0.1886, 0.6983, 0.9796], ["Mn", "4e", 0.4085, 0.0173, 0.1379], ["As", "4e", 0.1793, 0.0925, 0.9237], ["As", "4e", 0.4214, 0.1045, 0.6626], ["O", "4e", 0.1207, 0.6463, 0.6296], ["O", "4e", 0.2093, 0.103, 0.0217], ["O", "4e", 0.2446, 0.0346, 0.5736], ["O", "4e", 0.2357, 0.5731, 0.3898], ["O", "4e", 0.265, 0.6079, 0.8317], ["O", "4e", 0.3059, 0.2278, 0.1719], ["O", "4e", 0.3793, 0.0037, 0.7387], ["O", "4e", 0.3903, 0.2025, 0.8992]], "relaxed_in": "r²SCAN+U (U = 1.7 eV on Mn)", "starting_structure": "a calculated one from the Materials Project"}, "ground_state": {"method": "r²SCAN+U", "program": "dft", "energy_above_hull_meV_per_atom": 5, "band_gap_eV": 3.07, "magnetic_order": "antiferromagnetic"}, "run_times": {"this_property": ["HSE06 single point with band energies (104 atoms, 4 k-points, bands at 1 k-point, spin-polarised): 2.7 min on 32 vCPUs (AMD EPYC)."]}}